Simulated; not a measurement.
{"formula": "HfMnRh2", "space_group": "P4/mmm", "property": "optical response and colour of a metal", "method": {"name": "r²SCAN", "program": "dft", "known_error": "In our tests on 21 metals, its reflectance near 633 nm missed the measured one by 4 percentage points in the median, but by 19 to 28 in copper, TiN and AuAl₂, and in an earlier test by 38 in VN."}, "notes": ["The spectrum is that of independent particles, without local fields or spin–orbit coupling. The free electrons' damping isn't calculated, but taken as 0.1 eV. The transitions between bands are smeared by 0.1 eV, and their lifetimes, which would smooth peaks and dips, are left out.", "A reflectance is a flat surface's at normal incidence, and the colour is that of its mirror reflection in daylight. They and ε are means over polarisations. The film is free-standing and has that mean ε, and the sunlight is AM1.5G. The sphere is far smaller than the wavelength, and a value for a range is a mean over photon energy.", "These are the figures of the magnetic order that is given, and can change much with that order. The plasma energy and colour can be far off if the moments are false.", "The lowest plasmon is taken as the first energy at which ε₁ rises through zero with an ε₂ under 2, or under 5 if that zero is sharp. The strongest peak of energy loss can lie far higher. Over 8 eV ε₁ often grazes zero, so the plasmon can be many eV wide, and another zero could have counted. Its energy hasn't been tested against measurement.", "The remaining notes are on the crystal's structure and ground state.", "r²SCAN can give a metal moments that are too large, or that the real one lacks, and can choose the wrong order."], "structure": {"cell": {"a": 4.306, "c": 3.359}, "sites": [["Hf", "1a", 0, 0, 0], ["Mn", "1c", 0.5, 0.5, 0], ["Rh", "2e", 0, 0.5, 0.5]], "relaxed_in": "r²SCAN", "starting_structure": "a calculated one from the Open Quantum Materials Database"}, "values": {"unscreened_plasma_energy_of_free_electrons_eV": 3.93, "least_unscreened_plasma_energy_over_polarisations_eV": 3.35, "polarisation_of_plasmon_and_onset": "along c", "lowest_plasmon_eV": 13.48, "interband_onset_eV": null, "reflectance_percent": {"450 nm": 51, "550 nm": 53, "633 nm": 56, "650 nm": 56}, "permittivity_at_633_nm": {"ε1": 7.6, "ε2": 28}, "interband_ε2": {"0.5 eV": 14, "0.75 eV": 16, "1 eV": 19, "1.25 eV": 21, "1.5 eV": 25, "2 eV": 27, "3 eV": 17, "5 eV": 13}, "colour_CIELAB": {"L*": 78, "a*": 1, "b*": 3, "C*": 3}, "sunlight_absorbed_by_an_opaque_piece_percent": 47, "daylight_through_a_10_nm_film_percent": 18, "width_of_hyperbolic_range_eV": 0.0, "absorption_of_a_small_sphere_in_water_um2_per_um3": {"400 to 700 nm": 11, "700 to 1350 nm": 3.8}, "mean_interband_ε2_from_800_to_2500_nm": 19}, "ground_state": {"method": "r²SCAN", "program": "dft", "energy_above_hull_meV_per_atom": 0, "magnetic_order": "ferromagnetic"}, "notes_on_the_results": {"notes": ["The free electrons' plasma energy is 3.93 eV (3.4 across c and 4.9 along c). The plasmon is given for light polarised along c, where the crystal conducts best. That polarisation's ε₁ first rises through zero at 1.05 eV, but with an ε₂ of 14 that is too damped to count as a plasmon. The lowest zero that is sharp, or has little loss, is the plasmon at 13.48 eV.", "Up to 8 eV, the mean ε₂ of the transitions between bands has a local peak of 30 at 1.8 eV. For light polarised along c, the ε₂ of the transitions between bands is already over 1 at 0.3 eV, the lowest energy that is looked at, so no onset is given. A clear window, in which it stays under 1 just above the plasmon, is looked for only where the plasmon lies under 5 eV.", "At 633 nm, depending on the polarisation, it reflects 58% across c and 53% along c, a contrast of 4 points by the unrounded values.", "The absorption of a small sphere of it in water has no strong, clear peak between 0.5 and 5 eV, but rises to 40 μm² per μm³ by 5 eV. The sphere's plasmon needs ε₁ near −3.5 and a small ε₂.", "From 0.52 eV to 1.05 eV, ε₁ is negative for one polarisation and positive for another, and that is the widest of several such stretches. But to count as hyperbolic it has to be larger in size than ε₂ in both, and no such range is 0.05 eV wide. Within that stretch it comes nearest at 0.79 eV, where ε is 21 + 21i across c and −16 + 16i along c."]}, "run_times": {"this_property": ["r²SCAN single point with independent-particle optics (4 atoms, 3,328 k-points, 40 empty bands, k·p interpolation between the k-points, spin-polarised): 61 min on 4 vCPUs (AMD EPYC)."]}}